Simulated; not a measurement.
{"formula": "Ni4Ir2GaSi", "space_group": "P-4m2", "property": "electric field gradients and quadrupole couplings", "method": {"name": "r²SCAN", "program": "our DFT code", "known_error": "These runs use our DFT code's usual PAW data, as the ground state did."}, "notes": ["The gradients are for atoms at rest. Vzz is the tensor's principal value of largest size. A coupling is the size of eQVzz/h, for the isotope's tabulated quadrupole moment Q (Stone, IAEA, INDC(NDS)-0833, 2021). A site's number counts its element's sites in the structure's order.", "Spin–orbit coupling is left out, which can move the gradients at and beside Ir. In our tests it moved some heavy elements' by next to nothing, and Bi's in Bi₂Se₃ by over half.", "The gradients are those of the magnetic state, whose order, uneven filling of the orbitals or slight distortion can give a site a gradient or an asymmetry that the structure's symmetry forbids. Where it makes a site's atoms differ, the largest is given. An NQR line leaves out the hyperfine field of that order, which would split it.", "The remaining notes are on the crystal's structure and ground state.", "r²SCAN can give a metal moments that are too large, or that the real one lacks, and can choose the wrong order."], "caution": "The crystal's structure or ground state is in some doubt; see the notes after the results.", "structure": {"cell": {"a": 3.778, "c": 6.749}, "sites": [["Ni", "1a", 0, 0, 0], ["Ni", "1c", 0.5, 0.5, 0.5], ["Ni", "2g", 0, 0.5, 0.2603], ["Ir", "2g", 0, 0.5, 0.736], ["Ga", "1b", 0.5, 0.5, 0], ["Si", "1d", 0, 0, 0.5]], "relaxed_in": "r²SCAN", "starting_structure": "a calculated one from the Open Quantum Materials Database"}, "values": {"sites": {"Ni1": {"Vzz_1e21_V_per_m2": 2.32, "asymmetry": 0.0, "isotope": "61Ni", "quadrupole_coupling_size_MHz": 9.1, "highest_NQR_line_MHz": 4.55}, "Ni2": {"Vzz_1e21_V_per_m2": -0.24, "asymmetry": 0.0, "isotope": "61Ni", "quadrupole_coupling_size_MHz": 0.929, "highest_NQR_line_MHz": 0.465}, "Ni3": {"Vzz_1e21_V_per_m2": 1.73, "asymmetry": 0.07, "isotope": "61Ni", "quadrupole_coupling_size_MHz": 6.77, "highest_NQR_line_MHz": 3.39}, "Ir": {"Vzz_1e21_V_per_m2": 7.14, "asymmetry": 0.24, "Vzz_axis": "along c", "isotope": "191Ir", "quadrupole_coupling_size_MHz": 141, "highest_NQR_line_MHz": 71.1}, "Ga": {"Vzz_1e21_V_per_m2": -1.72, "asymmetry": 0.0, "isotope": "69Ga", "quadrupole_coupling_size_MHz": 7.13, "highest_NQR_line_MHz": 3.56}, "Si": {"Vzz_1e21_V_per_m2": -0.74, "asymmetry": 0.0}}}, "ground_state": {"method": "r²SCAN", "program": "our DFT code", "energy_above_hull_meV_per_atom": 45, "magnetic_order": "ferromagnetic"}, "notes_on_the_results": {"notes": ["By Löwdin's projections in our DFT code, Ir's d orbitals hold 8.16 electrons, and dxy + dx²−y² − (dxz + dyz)/2 − dz² is −0.02, with z along the axis of Vzz. These counts move charge from anions to cations, so they compare only between sites with like neighbours, and to about 0.03 electron. A positive imbalance makes Vzz more positive, but uneven p orbitals, which aren't counted, often outweigh it.", "The gradient at Ir is less sure than the known error says.", "The gradient at Ni1, Ni2 and Ni3 is less sure than the known error says. In our repeats of gradients over 0.3 × 10²¹ V/m² that passed our other checks, our DFT code's and VASP's sizes differed by over a quarter at 17 of 48 sites of Ni, against 4% of the sites of most other elements.", "At Ni1, Ni2, Ni3, Ga and Si, a coarser mesh of k-points may change the gradient by up to a quarter, or by 0.04 × 10²¹ V/m² where it is small.", "The remaining notes are on the crystal's structure and ground state.", "The crystal's relaxation moved far from the starting structure."]}, "run_times": {"this_property": ["Our DFT code, r²SCAN single point with electric field gradients (8 atoms, 4,050 k-points, spin-polarised): 2.7 min on 16 vCPUs (Intel Xeon).", "Our DFT code, r²SCAN single point with electric field gradients on a coarser k-mesh as a check (8 atoms, 1,960 k-points, spin-polarised): 4.0 min on 4 vCPUs (Intel Xeon).", "Our DFT code, r²SCAN single point (8 atoms, 1,024 k-points, spin-polarised): 4.1 min on 4 vCPUs (AMD EPYC).", "Together these used 76 vCPU-minutes."]}}